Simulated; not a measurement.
{"formula": "YbLu2Po4", "space_group": "P2/m", "property": "Bader charges", "method": {"name": "r²SCAN+rVV10, with Bader's analysis of the density", "program": "our DFT code", "known_error": "In our tests on over 100 crystals, our DFT code's and VASP's mean charges of an element differed by 0.01 e in the median, and by about 0.3 e at most, in perchlorates, where our DFT code's match a calculation with all the electrons."}, "notes": ["Sites are numbered by element in the order of the structure's list, and are given only where an element's atoms differ by 0.05 e or more.", "A Bader charge is not an oxidation state: in a salt it's usually smaller, and in an alloy it also counts how the atoms share the space.", "Our own script averages the atoms' charges, and gives any maximum of the density on a bond between two like atoms of a non-metal or metalloid to those atoms.", "Electrons between the atoms, as in an electride, count as an atom's unless the density has a maximum there.", "The values leave out spin–orbit coupling.", "The remaining notes are on the crystal's structure and ground state.", "Nearly all the compounds of Po from which the hull is built are copies of like elements' compounds, so a missing competing phase is likelier than usual.", "r²SCAN binds trivalent Yb too weakly, by about 0.6 eV for each Yb atom beyond its usual error, and divalent YbCl₂ by 0.4, in our tests against measurement. It also puts Yb's filled 4f levels too high, which narrows the gap of a compound of divalent Yb or closes it."], "caution": "The crystal's structure or ground state is in some doubt; see the notes after the results.", "structure": {"cell": {"a": 7.539, "b": 4.389, "c": 7.687, "beta": 108.15}, "sites": [["Yb", "1a", 0, 0, 0], ["Lu", "1f", 0, 0.5, 0.5], ["Lu", "1g", 0.5, 0, 0.5], ["Po", "2m", 0.2523, 0, 0.745], ["Po", "2n", 0.2628, 0.5, 0.2499]], "relaxed_in": "r²SCAN+rVV10", "starting_structure": "a guess, made by putting other elements into another crystal's structure, with its cell estimated from like compounds, by learned potentials and a fit to DFT's volumes"}, "values": {"mean_charges_e": {"Yb": 1.41, "Lu": 1.73, "Po": -1.22}, "charges_of_unlike_sites_e": {"Po1": -1.19, "Po2": -1.25}, "mean_basin_volumes_Å3": {"Yb": 18.2, "Lu": 16.7, "Po": 47.5}}, "ground_state": {"method": "r²SCAN+rVV10", "program": "our DFT code", "energy_above_hull_meV_per_atom": 9, "magnetic_order": "none"}, "notes_on_the_results": {"notes": ["The remaining notes are on the crystal's structure and ground state.", "The ground state's bands, in r²SCAN+rVV10, touch or overlap only slightly, and that functional can close a real gap.", "Spin–orbit coupling takes the ground state's density of states at the Fermi level from 0.18 to 1.37 per eV per atom. So large a change may come from a sharp peak, and is then unreliable."]}, "run_times": {"this_property": ["Our DFT code, r²SCAN+rVV10 single point with Bader charges (7 atoms, 384 k-points): 57 s on 16 vCPUs (Intel Xeon)."]}}